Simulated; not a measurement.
{"material": "amorphous Ca₀.₈Si₀.₂O₁.₂ on Si", "family": "amorphous insulators on silicon, germanium and other cubic channels", "design": {"channel": "Si", "host": "Ca", "guest": "Si", "share": 0.2, "nitrogen": 0}, "what": "one periodic stack of amorphous Ca₀.₈Si₀.₂O₁.₂ and Si(001), with two interfaces", "formula": "Ca44O82Si99", "method": "A stack is periodic, with two abrupt interfaces on Si(001), and has no native oxide, interlayer, hydrogen or fixed charge. The insulator has just enough extra anions to take the electrons of the faces' cut bonds. The insulator was melted and quenched between the faces by the learned potential PET-MAD, with every mass set to 25 u, under restraints that keep the channel whole, its back bonds free of anions, the anions apart and the film unpolarised. Then r²SCAN relaxed it for up to about eight steps at one k-point, with the channel's inner planes held, and lined up the two sides by the potentials at their atoms. The insulator's edges are medians over 6 cells of the glass alone, which PET-MAD quenched and r²SCAN relaxed. They are from PBE0 with 1/ε∞ of exact exchange, in one snapshot of PET-MAD's zero-point and 300 K vibrations. The channel's edges are HSE06's at r²SCAN's lattice, with the valence edge raised as spin–orbit coupling raises r²SCAN's. The code is our DFT code, but for the channel's lattice and spin–orbit shift and the glass's ε∞, which are VASP's.", "check_against_measurements": {"summary": "This method failed its check, against internal photoemission from one group on 12 channels and photoemission from seven groups on silicon. Between channels, a change in the insulator's conduction edge over the channel's valence edge was 0.68 eV off (root mean square), where 0.5 was allowed and predicting no change gives 0.70. A change of insulator was 0.69 eV off for electrons, against 0.64, and 0.87 for holes, against 0.92. Without silica, both were about twice as far off as predicting no change. Against internal photoemission, the conduction edges of insulators other than silica lay 0.5 eV too low on silicon, on average, and 0.5 eV too high on germanium. Barriers for holes were 0.7 eV too high on average, and Al₂O₃'s and HfO₂'s on silicon 0.9 to 2.3 eV too high. Nine of the alloy channels weren't compared, SiGe among them. The channel's gap, which the barrier for electrons subtracts, is unchecked, as are the density, the permittivity and the bonds.", "properties": {}}, "caveats": ["The potential feels no long-range field, and it sets where the ions near the interface end up, and so the interface's dipole. Melting eight pairs again in r²SCAN moved their mean barriers by up to 0.7 eV, and the standard errors leave that out.", "A stack has a gap if r²SCAN gives it over 0.3 eV at its one k-point. The others are averaged in, and the mean is unsound if they are the majority.", "By our own rule, a cell is partly crystallised if its cations' strongest Bragg peak is over half a perfect crystal's. Glassy ones have 0.15 to 0.4 of it, and some lie between.", "The hybrid's gaps of these glasses can miss those of real films by about 2 eV either way. Silica's is 9.9 eV against a measured 8.9 (Afanas'ev and Stesmans, 2000)."], "this_stack": {"electron_barrier_ev": 1.278, "hole_barrier_ev": 3.517, "r2scan_gap_at_one_k_point_ev": 0.87}, "mean_of_all_stacks": {"electron_barrier_ev": 1.657, "hole_barrier_ev": 3.139, "percent_with_a_gap": 90.0}, "partly_crystallised": false, "strongest_bragg_peak_of_the_cations": 0.131, "mean_atom_of_the_channel_faces": {"bonds_to_insulator_anions": 2.125, "bonds_to_insulator_cations": 0.0, "bonds_along_the_face": 0.0, "share_with_under_four_bonds": 0.062}, "largest_force_left_ev_angstrom": 0.096, "quench_ps": 13.8, "structure_from_learned_potential": {"lattice_angstrom": [[10.88, 0.0, 0.0], [0.0, 10.88, 0.0], [0.0, 0.0, 33.267]], "sites_fractional": [["Si", 0.0234, 0.0285, 0.4109], ["Si", 0.2245, 0.2423, 0.406], ["Si", 0.9749, 0.4782, 0.4145], ["Si", 0.2563, 0.7744, 0.4092], ["Si", 0.4465, 0.9992, 0.4303], ["Si", 0.7662, 0.2716, 0.4032], ["Si", 0.5241, 0.5327, 0.4068], ["Si", 0.7278, 0.7391, 0.407], ["Si", 0.1152, 0.382, 0.3677], ["Si", 0.3795, 0.1251, 0.3716], ["Si", 0.1211, 0.8829, 0.3683], ["Si", 0.3723, 0.634, 0.3685], ["Si", 0.6257, 0.3857, 0.3655], ["Si", 0.8786, 0.126, 0.3668], ["Si", 0.6154, 0.888, 0.3705], ["Si", 0.8739, 0.6237, 0.3703], ["Si", 0.0005, 0.2519, 0.3259], ["Si", 0.2539, 0.0028, 0.328], ["Si", 0.999, 0.7499, 0.3286], ["Si", 0.2501, 0.5027, 0.3281], ["Si", 0.5002, 0.2501, 0.3281], ["Si", 0.7484, 0.9975, 0.3278], ["Si", 0.5034, 0.7566, 0.3277], ["Si", 0.755, 0.5047, 0.3258], ["Si", 0.125, 0.125, 0.2862], ["Si", 0.375, 0.375, 0.2862], ["Si", 0.125, 0.625, 0.2862], ["Si", 0.375, 0.875, 0.2862], ["Si", 0.625, 0.125, 0.2862], ["Si", 0.875, 0.375, 0.2862], ["Si", 0.625, 0.625, 0.2862], ["Si", 0.875, 0.875, 0.2862], ["Si", 0.0, 0.0, 0.2453], ["Si", 0.25, 0.25, 0.2453], ["Si", 0.0, 0.5, 0.2453], ["Si", 0.25, 0.75, 0.2453], ["Si", 0.5, 0.0, 0.2453], ["Si", 0.75, 0.25, 0.2453], ["Si", 0.5, 0.5, 0.2453], ["Si", 0.75, 0.75, 0.2453], ["Si", 0.125, 0.375, 0.2044], ["Si", 0.375, 0.125, 0.2044], ["Si", 0.125, 0.875, 0.2044], ["Si", 0.375, 0.625, 0.2044], ["Si", 0.625, 0.375, 0.2044], ["Si", 0.875, 0.125, 0.2044], ["Si", 0.625, 0.875, 0.2044], ["Si", 0.875, 0.625, 0.2044], ["Si", 0.0, 0.25, 0.1635], ["Si", 0.25, 0.0, 0.1635], ["Si", 0.0, 0.75, 0.1635], ["Si", 0.25, 0.5, 0.1635], ["Si", 0.5, 0.25, 0.1635], ["Si", 0.75, 0.0, 0.1635], ["Si", 0.5, 0.75, 0.1635], ["Si", 0.75, 0.5, 0.1635], ["Si", 0.125, 0.125, 0.1226], ["Si", 0.375, 0.375, 0.1226], ["Si", 0.125, 0.625, 0.1226], ["Si", 0.375, 0.875, 0.1226], ["Si", 0.625, 0.125, 0.1226], ["Si", 0.875, 0.375, 0.1226], ["Si", 0.625, 0.625, 0.1226], ["Si", 0.875, 0.875, 0.1226], ["Si", 0.0014, 0.0009, 0.0833], ["Si", 0.2462, 0.2543, 0.0819], ["Si", 0.0031, 0.4994, 0.0802], ["Si", 0.2523, 0.7472, 0.0807], ["Si", 0.5028, 0.9974, 0.0797], ["Si", 0.75, 0.2524, 0.0804], ["Si", 0.4981, 0.5046, 0.0806], ["Si", 0.7475, 0.7528, 0.0811], ["Si", 0.1229, 0.3708, 0.0366], ["Si", 0.3794, 0.1371, 0.0425], ["Si", 0.128, 0.8815, 0.0422], ["Si", 0.3832, 0.6335, 0.0378], ["Si", 0.6299, 0.3848, 0.0392], ["Si", 0.884, 0.1269, 0.0416], ["Si", 0.6198, 0.8638, 0.0358], ["Si", 0.8862, 0.6385, 0.0417], ["Si", 0.0274, 0.2128, 0.9944], ["Si", 0.244, 0.0212, 0.004], ["Si", 0.9837, 0.7885, 0.9985], ["Si", 0.2685, 0.4859, 0.0001], ["Si", 0.4785, 0.2828, 0.9994], ["Si", 0.773, 0.9875, 0.0035], ["Si", 0.5695, 0.7255, 0.9726], ["Si", 0.7609, 0.5203, 0.0016], ["Ca", 0.0103, 0.5377, 0.9388], ["Ca", 0.5236, 0.0784, 0.5187], ["O", 0.2966, 0.8202, 0.8942], ["O", 0.2767, 0.2206, 0.6986], ["O", 0.7403, 0.0851, 0.5194], ["Si", 0.3461, 0.2128, 0.7967], ["Ca", 0.3326, 0.9739, 0.8459], ["Ca", 0.0922, 0.7607, 0.5784], ["O", 0.8623, 0.0995, 0.603], ["Ca", 0.2459, 0.6924, 0.8443], ["Ca", 0.8203, 0.3723, 0.7598], ["O", 0.0567, 0.6168, 0.8723], ["Ca", 0.8509, 0.2689, 0.4917], ["Ca", 0.3972, 0.8128, 0.4914], ["O", 0.5263, 0.2892, 0.5164], ["O", 0.434, 0.1786, 0.7572], ["O", 0.9228, 0.6564, 0.8051], ["O", 0.4611, 0.515, 0.5752], ["O", 0.6826, 0.5814, 0.6514], ["Ca", 0.5195, 0.7694, 0.8824], ["O", 0.8351, 0.5312, 0.8692], ["O", 0.2639, 0.3438, 0.6257], ["Ca", 0.1225, 0.2859, 0.7502], ["Ca", 0.1984, 0.1738, 0.4958], ["Ca", 0.606, 0.6964, 0.7053], ["O", 0.2397, 0.4722, 0.5358], ["O", 0.5247, 0.2287, 0.9567], ["O", 0.9694, 0.2363, 0.9486], ["Ca", 0.2788, 0.7473, 0.9567], ["O", 0.5515, 0.9472, 0.462], ["Ca", 0.6446, 0.1703, 0.845], ["Ca", 0.5955, 0.0155, 0.7311], ["O", 0.2176, 0.1347, 0.795], ["Ca", 0.0253, 0.4545, 0.5423], ["Si", 0.4228, 0.2423, 0.7121], ["O", 0.8716, 0.3659, 0.4253], ["O", 0.0473, 0.7422, 0.9566], ["O", 0.0502, 0.2536, 0.8718], ["O", 0.6817, 0.7873, 0.5785], ["Ca", 0.4393, 0.4675, 0.9166], ["O", 0.6067, 0.603, 0.8517], ["Ca", 0.535, 0.6981, 0.6145], ["O", 0.3222, 0.9527, 0.9695], ["O", 0.4764, 0.4726, 0.4483], ["O", 0.908, 0.563, 0.7334], ["O", 0.2679, 0.313, 0.4469], ["Ca", 0.1265, 0.8592, 0.7684], ["Ca", 0.7304, 0.2818, 0.9439], ["O", 0.6874, 0.4003, 0.8163], ["O", 0.7959, 0.4337, 0.5367], ["Ca", 0.218, 0.5475, 0.6312], ["O", 0.5812, 0.2357, 0.6078], ["Ca", 0.7423, 0.8697, 0.814], ["O", 0.2785, 0.6753, 0.5781], ["Si", 0.693, 0.4823, 0.8584], ["O", 0.3893, 0.9298, 0.5437], ["Ca", 0.0769, 0.8511, 0.8947], ["O", 0.9308, 0.955, 0.7804], ["O", 0.0063, 0.5765, 0.6064], ["Ca", 0.0639, 0.1469, 0.5877], ["O", 0.8752, 0.8876, 0.9836], ["O", 0.519, 0.1606, 0.687], ["O", 0.3587, 0.8768, 0.4243], ["O", 0.9398, 0.7598, 0.5366], ["O", 0.9714, 0.9765, 0.4529], ["Ca", 0.815, 0.9318, 0.5598], ["O", 0.8034, 0.0374, 0.7148], ["O", 0.7227, 0.0646, 0.9648], ["O", 0.4067, 0.6221, 0.5088], ["O", 0.6742, 0.6213, 0.9785], ["Ca", 0.8761, 0.1658, 0.668], ["O", 0.8416, 0.4486, 0.9683], ["O", 0.9888, 0.0332, 0.897], ["O", 0.0289, 0.4387, 0.7875], ["Ca", 0.158, 0.4089, 0.8436], ["O", 0.139, 0.1152, 0.985], ["Ca", 0.2613, 0.5166, 0.4658], ["O", 0.1509, 0.4222, 0.691], ["Si", 0.3441, 0.573, 0.5502], ["O", 0.0272, 0.2543, 0.528], ["Ca", 0.3521, 0.8614, 0.6771], ["O", 0.631, 0.958, 0.8648], ["Ca", 0.5847, 0.4838, 0.5138], ["Ca", 0.5558, 0.0425, 0.6331], ["Ca", 0.8874, 0.5153, 0.6684], ["Ca", 0.7828, 0.9398, 0.9111], ["O", 0.7264, 0.0822, 0.7873], ["Ca", 0.6096, 0.3747, 0.6608], ["Ca", 0.7536, 0.9939, 0.4563], ["O", 0.4654, 0.6592, 0.9441], ["Si", 0.191, 0.2993, 0.6649], ["Ca", 0.4094, 0.3057, 0.577], ["O", 0.4548, 0.6376, 0.7602], ["O", 0.29, 0.1413, 0.5582], ["Si", 0.2991, 0.9986, 0.5758], ["O", 0.6336, 0.3977, 0.8939], ["O", 0.9388, 0.1904, 0.7624], ["O", 0.0743, 0.2135, 0.6549], ["O", 0.3525, 0.6588, 0.6688], ["Ca", 0.4868, 0.2708, 0.4511], ["O", 0.455, 0.3866, 0.7103], ["O", 0.3781, 0.0898, 0.4635], ["Ca", 0.4734, 0.4894, 0.8101], ["O", 0.2118, 0.535, 0.9578], ["Si", 0.9195, 0.6487, 0.8544], ["O", 0.3022, 0.3557, 0.7898], ["O", 0.3447, 0.8579, 0.7471], ["O", 0.6146, 0.8351, 0.9424], ["O", 0.3323, 0.5116, 0.8602], ["Ca", 0.7402, 0.2379, 0.5696], ["Ca", 0.0408, 0.0792, 0.8264], ["O", 0.4166, 0.7965, 0.8206], ["O", 0.0294, 0.5248, 0.4573], ["Si", 0.4497, 0.7838, 0.7733], ["Si", 0.8516, 0.0668, 0.7597], ["O", 0.3603, 0.9872, 0.6203], ["O", 0.8725, 0.7823, 0.8697], ["O", 0.6258, 0.6345, 0.4216], ["O", 0.1324, 0.651, 0.7635], ["O", 0.1542, 0.9557, 0.5772], ["O", 0.2064, 0.7232, 0.4523], ["O", 0.8137, 0.188, 0.8895], ["O", 0.1461, 0.8963, 0.8314], ["O", 0.5532, 0.8698, 0.6745], ["Si", 0.9587, 0.1795, 0.9017], ["Ca", 0.812, 0.6304, 0.5751], ["Si", 0.0029, 0.578, 0.7704], ["Ca", 0.5168, 0.0188, 0.9569], ["O", 0.1252, 0.1369, 0.424], ["Ca", 0.3055, 0.5468, 0.7234], ["O", 0.7952, 0.3436, 0.6898], ["O", 0.3786, 0.3892, 0.9843], ["O", 0.7949, 0.7888, 0.4468], ["Ca", 0.9856, 0.7568, 0.4709], ["O", 0.4261, 0.1772, 0.8357], ["O", 0.591, 0.8322, 0.7644], ["O", 0.7009, 0.2066, 0.4418]]}, "structure_after_r2scan": {"lattice_angstrom": [[10.88, 0.0, 0.0], [0.0, 10.88, 0.0], [0.0, 0.0, 33.267]], "sites_fractional": [["Si", 0.0193, 0.0274, 0.4105], ["Si", 0.2213, 0.2394, 0.4054], ["Si", 0.9721, 0.4726, 0.415], ["Si", 0.2536, 0.7713, 0.4081], ["Si", 0.4466, 0.9936, 0.4286], ["Si", 0.7629, 0.2688, 0.4029], ["Si", 0.5233, 0.5298, 0.4069], ["Si", 0.7269, 0.7346, 0.4072], ["Si", 0.1127, 0.3805, 0.3679], ["Si", 0.3758, 0.1244, 0.3718], ["Si", 0.1182, 0.8818, 0.368], ["Si", 0.3708, 0.6312, 0.3685], ["Si", 0.6238, 0.3842, 0.3652], ["Si", 0.8755, 0.1249, 0.3664], ["Si", 0.6142, 0.8865, 0.3715], ["Si", 0.8731, 0.6211, 0.3712], ["Si", 0.9988, 0.2504, 0.3258], ["Si", 0.2526, 0.0015, 0.3278], ["Si", 0.9973, 0.7476, 0.3284], ["Si", 0.2485, 0.5007, 0.3279], ["Si", 0.4981, 0.2481, 0.328], ["Si", 0.7462, 0.995, 0.3277], ["Si", 0.5026, 0.7554, 0.3279], ["Si", 0.7545, 0.5033, 0.3259], ["Si", 0.125, 0.125, 0.2862], ["Si", 0.375, 0.375, 0.2862], ["Si", 0.125, 0.625, 0.2862], ["Si", 0.375, 0.875, 0.2862], ["Si", 0.625, 0.125, 0.2862], ["Si", 0.875, 0.375, 0.2862], ["Si", 0.625, 0.625, 0.2862], ["Si", 0.875, 0.875, 0.2862], ["Si", 0.0, 0.0, 0.2453], ["Si", 0.25, 0.25, 0.2453], ["Si", 0.0, 0.5, 0.2453], ["Si", 0.25, 0.75, 0.2453], ["Si", 0.5, 0.0, 0.2453], ["Si", 0.75, 0.25, 0.2453], ["Si", 0.5, 0.5, 0.2453], ["Si", 0.75, 0.75, 0.2453], ["Si", 0.125, 0.375, 0.2044], ["Si", 0.375, 0.125, 0.2044], ["Si", 0.125, 0.875, 0.2044], ["Si", 0.375, 0.625, 0.2044], ["Si", 0.625, 0.375, 0.2044], ["Si", 0.875, 0.125, 0.2044], ["Si", 0.625, 0.875, 0.2044], ["Si", 0.875, 0.625, 0.2044], ["Si", 0.0, 0.25, 0.1635], ["Si", 0.25, 0.0, 0.1635], ["Si", 0.0, 0.75, 0.1635], ["Si", 0.25, 0.5, 0.1635], ["Si", 0.5, 0.25, 0.1635], ["Si", 0.75, 0.0, 0.1635], ["Si", 0.5, 0.75, 0.1635], ["Si", 0.75, 0.5, 0.1635], ["Si", 0.125, 0.125, 0.1226], ["Si", 0.375, 0.375, 0.1226], ["Si", 0.125, 0.625, 0.1226], ["Si", 0.375, 0.875, 0.1226], ["Si", 0.625, 0.125, 0.1226], ["Si", 0.875, 0.375, 0.1226], ["Si", 0.625, 0.625, 0.1226], ["Si", 0.875, 0.875, 0.1226], ["Si", 0.0017, 0.9997, 0.0835], ["Si", 0.2455, 0.2527, 0.0821], ["Si", 0.0031, 0.4974, 0.0805], ["Si", 0.2544, 0.7446, 0.0805], ["Si", 0.5035, 0.9958, 0.0805], ["Si", 0.7504, 0.2509, 0.0808], ["Si", 0.4977, 0.5037, 0.0808], ["Si", 0.7481, 0.7515, 0.0818], ["Si", 0.1192, 0.3663, 0.0365], ["Si", 0.3755, 0.1305, 0.0433], ["Si", 0.1252, 0.876, 0.0429], ["Si", 0.3848, 0.6314, 0.0363], ["Si", 0.6266, 0.3799, 0.0402], ["Si", 0.8818, 0.124, 0.0419], ["Si", 0.6207, 0.8626, 0.0373], ["Si", 0.8814, 0.6319, 0.0423], ["Si", 0.0228, 0.2067, 0.9949], ["Si", 0.2382, 0.0153, 0.0041], ["Si", 0.9794, 0.7808, 0.0002], ["Si", 0.2672, 0.4802, 0.0015], ["Si", 0.4752, 0.2767, 0.0011], ["Si", 0.7721, 0.9825, 0.0049], ["Si", 0.5527, 0.7155, 0.9757], ["Si", 0.7528, 0.5153, 0.0019], ["Ca", 0.0072, 0.5254, 0.9423], ["Ca", 0.515, 0.07, 0.5179], ["O", 0.2797, 0.8016, 0.895], ["O", 0.2647, 0.2053, 0.699], ["O", 0.7327, 0.0763, 0.5195], ["Si", 0.3275, 0.1882, 0.7976], ["Ca", 0.3161, 0.9551, 0.8485], ["Ca", 0.0824, 0.7567, 0.5804], ["O", 0.8547, 0.0945, 0.6021], ["Ca", 0.2292, 0.6773, 0.845], ["Ca", 0.8051, 0.3587, 0.7594], ["O", 0.038, 0.5968, 0.8737], ["Ca", 0.8435, 0.2507, 0.4913], ["Ca", 0.3915, 0.807, 0.4902], ["O", 0.5202, 0.2811, 0.5169], ["O", 0.4194, 0.1622, 0.7584], ["O", 0.9053, 0.6442, 0.8068], ["O", 0.4527, 0.5087, 0.5752], ["O", 0.6653, 0.5678, 0.6566], ["Ca", 0.5089, 0.7558, 0.884], ["O", 0.8138, 0.5128, 0.868], ["O", 0.2547, 0.3328, 0.6266], ["Ca", 0.1082, 0.2734, 0.7506], ["Ca", 0.1994, 0.1697, 0.4945], ["Ca", 0.6159, 0.6884, 0.7098], ["O", 0.2407, 0.453, 0.533], ["O", 0.5215, 0.2186, 0.9591], ["O", 0.9623, 0.2271, 0.9488], ["Ca", 0.2698, 0.7379, 0.9578], ["O", 0.5476, 0.9401, 0.4621], ["Ca", 0.6305, 0.1523, 0.8462], ["Ca", 0.5801, 0.0022, 0.7334], ["O", 0.2018, 0.1063, 0.7936], ["Ca", 0.0233, 0.4465, 0.5299], ["Si", 0.4089, 0.2289, 0.7137], ["O", 0.8678, 0.3618, 0.4259], ["O", 0.0411, 0.7304, 0.9584], ["O", 0.0398, 0.2338, 0.8713], ["O", 0.6844, 0.7731, 0.5809], ["Ca", 0.4264, 0.4578, 0.9157], ["O", 0.5816, 0.5803, 0.8534], ["Ca", 0.5372, 0.6879, 0.6168], ["O", 0.3136, 0.9447, 0.9692], ["O", 0.4765, 0.4667, 0.4482], ["O", 0.8826, 0.56, 0.7343], ["O", 0.2662, 0.3092, 0.4465], ["Ca", 0.1211, 0.8521, 0.7686], ["Ca", 0.7227, 0.2724, 0.9442], ["O", 0.6666, 0.3834, 0.8152], ["O", 0.7914, 0.4225, 0.5349], ["Ca", 0.1943, 0.5348, 0.6295], ["O", 0.5719, 0.2259, 0.6088], ["Ca", 0.7351, 0.8558, 0.8149], ["O", 0.2567, 0.657, 0.5754], ["Si", 0.6727, 0.462, 0.8578], ["O", 0.3822, 0.9194, 0.5441], ["Ca", 0.0601, 0.8335, 0.896], ["O", 0.922, 0.9419, 0.7786], ["O", 0.9888, 0.5796, 0.6106], ["Ca", 0.0577, 0.1418, 0.5862], ["O", 0.872, 0.88, 0.985], ["O", 0.5092, 0.1505, 0.6889], ["O", 0.3555, 0.8726, 0.4238], ["O", 0.938, 0.7517, 0.5353], ["O", 0.9664, 0.9752, 0.4526], ["Ca", 0.8086, 0.9237, 0.5596], ["O", 0.7867, 0.0232, 0.7142], ["O", 0.7189, 0.0557, 0.9659], ["O", 0.3996, 0.6159, 0.5085], ["O", 0.6639, 0.6161, 0.98], ["Ca", 0.8668, 0.1538, 0.668], ["O", 0.8308, 0.4434, 0.9678], ["O", 0.9762, 0.0176, 0.8987], ["O", 0.0092, 0.4284, 0.786], ["Ca", 0.1375, 0.3954, 0.8441], ["O", 0.1351, 0.1107, 0.9848], ["Ca", 0.264, 0.5124, 0.4632], ["O", 0.1371, 0.4061, 0.692], ["Si", 0.3356, 0.5616, 0.5489], ["O", 0.0239, 0.2452, 0.5252], ["Ca", 0.3413, 0.8489, 0.6768], ["O", 0.6245, 0.941, 0.8648], ["Ca", 0.5776, 0.4751, 0.5134], ["Ca", 0.5475, 0.0335, 0.6349], ["Ca", 0.8707, 0.5085, 0.6686], ["Ca", 0.768, 0.9243, 0.9133], ["O", 0.7172, 0.0659, 0.7879], ["Ca", 0.5958, 0.3615, 0.6633], ["Ca", 0.7468, 0.9864, 0.4551], ["O", 0.4561, 0.6465, 0.9441], ["Si", 0.1805, 0.2855, 0.6653], ["Ca", 0.4001, 0.2984, 0.5769], ["O", 0.4427, 0.6235, 0.7602], ["O", 0.285, 0.132, 0.5582], ["Si", 0.2932, 0.9898, 0.5762], ["O", 0.6172, 0.3738, 0.893], ["O", 0.9244, 0.1775, 0.7605], ["O", 0.0652, 0.1987, 0.6543], ["O", 0.3132, 0.6525, 0.6679], ["Ca", 0.4836, 0.2642, 0.4501], ["O", 0.4386, 0.3738, 0.7131], ["O", 0.3766, 0.084, 0.4629], ["Ca", 0.4529, 0.4694, 0.809], ["O", 0.2093, 0.5262, 0.9587], ["Si", 0.9009, 0.6301, 0.8559], ["O", 0.2804, 0.3306, 0.7924], ["O", 0.3368, 0.8452, 0.7472], ["O", 0.5953, 0.8279, 0.945], ["O", 0.3129, 0.4948, 0.8596], ["Ca", 0.7288, 0.2317, 0.5693], ["Ca", 0.026, 0.0599, 0.8273], ["O", 0.3999, 0.7809, 0.8211], ["O", 0.0275, 0.5152, 0.4587], ["Si", 0.438, 0.7688, 0.7742], ["Si", 0.8394, 0.0527, 0.7588], ["O", 0.3552, 0.9781, 0.6207], ["O", 0.8558, 0.7631, 0.8723], ["O", 0.6233, 0.6321, 0.4223], ["O", 0.1123, 0.6418, 0.7635], ["O", 0.1478, 0.9494, 0.5786], ["O", 0.2025, 0.7189, 0.4511], ["O", 0.8038, 0.1751, 0.89], ["O", 0.1294, 0.8773, 0.8327], ["O", 0.5443, 0.8515, 0.6754], ["Si", 0.9481, 0.1647, 0.9024], ["Ca", 0.815, 0.6197, 0.5709], ["Si", 0.9823, 0.5696, 0.7705], ["Ca", 0.5101, 0.0108, 0.9643], ["O", 0.1223, 0.1344, 0.4239], ["Ca", 0.2874, 0.5412, 0.722], ["O", 0.7845, 0.3314, 0.6897], ["O", 0.3763, 0.3827, 0.9855], ["O", 0.7928, 0.7836, 0.4476], ["Ca", 0.9847, 0.7562, 0.4694], ["O", 0.4076, 0.151, 0.8365], ["O", 0.5804, 0.8181, 0.767], ["O", 0.6972, 0.201, 0.4412]]}, "definitions": "The barrier for holes is the channel's valence edge less the insulator's, and that for electrons is the insulator's conduction edge less the channel's. By our own rule, the glass's valence edge passes over one filled level for every 20 anions, which in oxides usually puts it 0.2 to 0.7 eV under the highest, and with nitrogen can put it further. Its conduction edge passes over up to as many empty levels that are spread over fewer than ten atoms.", "run_times": ["r²SCAN and HSE06 on the channel's crystal in our DFT code (8 atoms): 26 s on 16 vCPUs (Intel Xeon).", "melt, quench and vibrations of the glass with PET-MAD, 6 runs (110 atoms): 2,308 to 2,383 s each on 4 vCPUs (AMD EPYC).", "r²SCAN relaxation of the glass in our DFT code, 6 runs (110 atoms): 135 to 1,179 s each on 16 vCPUs (AMD EPYC, Intel Xeon).", "levels of the glass in our DFT code, once with HSE06 and twice with dielectric-dependent PBE0, 6 runs (110 atoms): 240 to 661 s each on 16 vCPUs (AMD EPYC).", "melt and quench of the insulator on the channel with PET-MAD, 10 runs (225 atoms): 544 to 1,402 s each on 16 vCPUs (AMD EPYC, Intel Xeon).", "r²SCAN relaxation of the stack in our DFT code, 10 runs (225 atoms): 125 to 581 s each on 16 vCPUs (AMD EPYC, Intel Xeon)."]}